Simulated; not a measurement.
{"formula": "VO", "space_group": "Pmmn", "property": "magnetocrystalline anisotropy and orbital moments", "method": {"name": "r²SCAN with spin–orbit coupling, in the projected form, by second variation", "program": "dft", "known_error": "On insulators with first-row d³ or high-spin d⁵ ions in our tests, it missed the measured anisotropy by up to 0.35 meV per magnetic atom. On eight of those in the DFT code, second variation missed by up to 0.13 meV, which was half of that crystal's measured value, and gave the wrong sign for one with a tiny anisotropy. r²SCAN has no unique form for spins that can tilt. On 60 random magnets with small cells, in the DFT code but with older PAW data and coarser k-meshes, the spin–orbit part in its multicollinear form, which we trust less, differed from the projected form's by a median of 21%, and had the other sign for 6. In the projected form, second variation came within 10% of self-consistent runs for 56 of the 58 of those that had both."}, "notes": ["These values belong to the calculated collinear order, which may well not be the real one, and another order would have others.", "In the calculated order, spins are opposed in all of the V–V pairs at 2.95 Å and in none at 3.15 Å. The real crystal's pattern can be another.", "Spin–orbit coupling is added to the collinear state by second variation. In r²SCAN the spin moments within atomic spheres are V ±2.10 μB. This calculation leaves out the U, so its moments and gap differ from the ground state's. Without spin–orbit coupling, and on a rough k-mesh, the gap is about 1.6 eV.", "The anisotropy is for 0 K, and includes the dipolar energy. We haven't tested the orbital moments against measurements.", "The remaining notes are on the crystal's structure and ground state.", "A non-collinear magnetic order, of which none was calculated, may be lower.", "In our tests on oxides, the gap in r²SCAN with a U missed measured ones by 0.5 eV on average, and was about as often too wide as too narrow.", "r²SCAN+U can choose the wrong magnetic order, or give one to a crystal that really has none."], "caution": "Some of these results are doubtful; see the notes after them.", "structure": {"origin_choice": 2, "cell": {"a": 3.149, "b": 4.299, "c": 2.958}, "sites": [["V", "2a", 0.25, 0.25, 0.2146], ["O", "2b", 0.25, 0.75, 0.2818]], "relaxed_in": "r²SCAN+U (U = 1 eV on V)", "starting_structure": "a calculated one from the Materials Project"}, "values": {"anisotropy_constant_MJ_per_m3": 0.091, "anisotropy_energy_meV_per_magnetic_atom": 0.011, "easy_axis": "a", "hard_axis": "c", "direction_is_clear_of_the_known_error": false, "orbital_moments_μB": {"spins along a": {"V": -0.022}, "spins along b": {"V": -0.023}}}, "ground_state": {"method": "r²SCAN+U", "program": "dft", "energy_above_hull_meV_per_atom": 0, "magnetic_order": "antiferromagnetic"}, "notes_on_the_results": {"notes": ["The easiest direction comes out as a. Spins along b cost 0.0114 meV per magnetic atom more, and along c, the hardest, 0.0414. The barrier between the first two is K = 0.091 MJ/m³. K is less than semilocal functionals usually miss by in an insulator, so which direction is easier isn't settled.", "In meV per magnetic atom, the energy along b less that along a is made of −0.0096 from spin–orbit coupling in second variation and +0.0209 from the dipolar fields between the atoms (without a sample's shape). Half the change in each element's spin–orbit energy is V −0.0103, O +0.0006. That splits what two elements cause together equally between them, and would add up to the first part if second order were exact.", "Orbital moments are means over a site's atoms, projected on orthogonalised (Löwdin) atomic orbitals, in second variation, and positive where parallel to the atom's spin.", "The dipolar part is summed over the spin density of the run without spin–orbit coupling. It leaves out each atom's field on itself, taking an atom to be all the points that lie nearest to it. With touching spheres as the atoms, it would be +0.0200 meV per magnetic atom, in place of +0.0209.", "In its projected form, r²SCAN sees the spin density only along the direction that is being tested, so a tilt of the spins away from that direction has no exchange field.", "The finest k-mesh has 512 points, with a smearing of 0.05 eV. The directions are compared by their free energies at that smearing. The PAW data and the cutoff, of 594 eV, are the defaults of the DFT code.", "The remaining notes are on the crystal's structure and ground state.", "The crystal's relaxation began in space group C2/m with 4 atoms in the primitive cell, and ended within 0.03 Å of the higher symmetry of space group Pmmn.", "The lowest calculated mixture of competing phases rests on the fitted energy of V, with which that metal's compounds are usually off by 0.1 eV for each of its atoms, and seldom by over 0.3. Alloys and other metal-rich compounds of V are left out in r²SCAN+U, and one of them might lower the mixture."]}, "run_times": {"this_property": ["r²SCAN single point (16 atoms, 64 k-points, spin-polarised): 12 s on 4 vCPUs (Intel Xeon).", "NumPy and SciPy, dipolar sum over the spin density: 4 s on 4 vCPUs (Intel Xeon).", "r²SCAN single point with force-theorem magnetic anisotropy, continued from the converged state, 2 runs (16 atoms, 64 k-points, spin-polarised): 50 s and 2.7 min (512-point k-mesh for the non-self-consistent bands) on 4 vCPUs (Intel Xeon).", "Together these used 15 vCPU-minutes."]}}